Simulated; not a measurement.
{"material": "amorphous SiO₂/largely crystalline HfO₂ with an oxide layer of 75% Dy and 25% Na", "family": "dipole layers between amorphous silica and largely crystalline hafnia", "design": {"dopant": "Na", "codopant": "Dy", "share": 75}, "added_cations_1e14_per_cm2": {"Dy": 5.44, "Na": 1.81}, "method": "Learned potentials made this structure. NEP89 quenched the two films, and PET-MAD relaxed them, and then, with every mass set to 25 u, melted the middle of the stack at 5000 K, held it at 3200 K for 4.5 ps, cooled it to 1400 K in 9 ps and then to 100 K, and relaxed it. r²SCAN in our DFT code at 500 eV (PAW, Γ point, dipole correction) then relaxed it for up to 12 steps, towards 0.12 eV/Å. Atoms tagged 0 stayed where the potentials put them, and those tagged 2 moved as one body. The undoped stacks' and crystalline oxides' values were calculated beforehand in our DFT code, with the same PAW files. A threshold shift is the vacuum step of a blank, which is the same stack with a layer of HfO₂, less this stack's. The learned potential is poor for open 4f shells, so it melted Y in place of Dy, and only the DFT relaxation tells the two apart. There Dy is trivalent, with its 4f electrons held in the core, so their levels are left out of the gap.", "check_against_measurements": "This method missed its check: for six elements, differences between mean shifts were 0.32 V off, where 0.25 was allowed and predicting no change gives 0.44. That supports a large change's direction, and not its size. The other quantities are unchecked. Measured with Dy alone, in other stacks: about −0.25 V from a 1 nm cap, of which an unknown share reached the interface (Van Elshocht et al., Journal of Vacuum Science and Technology B 27, 209, 2009). No measured shift was compared for Na.", "limits": "There is no silicon channel, gate metal or fixed charge, and the layer was put at the interface by hand. The potentials have no explicit long-range electrostatics. PET-MAD's energies favour large dipoles more than r²SCAN's do, so it probably exaggerates differences between layers. The slab's free faces can set its gap. The melt's height is fixed by an assumed volume for each oxide, which the added thickness mostly repeats.", "note": "This is one small glass. Its step scatters from glass to glass by 0.6 to 1.2 V, depending on the layer, so only the mean of many is a prediction. A state's shares are as our DFT code divides it among the atoms, and another division would give other shares.", "caution": "Some of these results are doubtful; see the notes after them.", "zero_of_the_shifts": "The blank only adds HfO₂ to HfO₂, which should shift nothing, yet its vacuum step lies 0.26 ± 0.05 V from that of the stack with no layer, for an unknown cause. So the zero of these shifts is unsure by about that much, and those from the blank were mostly more negative than the measured ones.", "threshold_shift_of_all_cells_V": {"mean": -0.84, "standard_error": 0.089, "cells": 127, "mean_from_the_stack_with_no_layer": -0.579}, "r2SCAN": {"vacuum_step_hafnia_less_silica_eV": 0.664, "slab_gap_eV": 3.539, "highest_filled_state_shares": {"O": 0.94, "Si": 0.0, "Hf": 0.05, "Dy": 0.01, "Na": 0.0}, "lowest_empty_state_shares": {"O": 0.7, "Si": 0.25, "Hf": 0.0, "Dy": 0.02, "Na": 0.02}, "threshold_shift_V": -2.235, "largest_force_left_eV_per_angstrom": 0.275, "dopants": {"Dy": {"effective_coordination_number": 5.0, "oxygen_bond_angstrom": 2.232, "share_of_its_oxygens_on_Si": 0.5, "share_of_its_oxygens_on_Hf": 0.58}, "Na": {"effective_coordination_number": 3.97, "oxygen_bond_angstrom": 2.333, "share_of_its_oxygens_on_Si": 0.7, "share_of_its_oxygens_on_Hf": 0.3}}, "Si_O_Si_bridges": 43, "oxygens_on_one_Si": 10, "O_O_bonds": 0}, "structure_from_the_learned_potentials": {"cell_angstrom": [10.5, 10.5, 29.0], "elements": "O Si Si O O Si Si O O Si O O O O O O Si Si O O O O O Si O O O O O Si O O Si Si Si O O O O O Si O Si O O Si O Si O O O O O O Si Si Si O Si O Si O O O O O Si Si Si O O O O O O O Hf O O Hf Hf O Hf O Hf O O Hf O O O Hf O O Hf O Hf O O Hf O O O O Hf O O O Hf Hf O O O Hf O Hf O Hf O O O Hf O Hf O Hf O O O Hf O O Hf O O Hf O Hf O O O Hf O O O Dy Dy O Dy Na O O Dy Dy Dy O O O Na O O O", "tags": "011101101001001000001100111100000101100011010011010001100011010011011000122121121211212112122221111211222212211222212111211221121211122122112122111111111111111111", "positions_angstrom": [[3.617, 1.126, 7.512], [0.115, 0.415, 11.876], [6.856, 1.703, 11.118], [7.627, 0.805, 10.016], [2.63, 7.328, 5.685], [7.345, 6.115, 11.821], [2.51, 1.934, 11.624], [6.095, 4.151, 5.922], [6.371, 0.608, 17.961], [1.507, 3.139, 6.308], [9.418, 0.23, 6.139], [2.069, 8.057, 10.25], [2.141, 4.634, 6.069], [0.182, 6.115, 6.131], [6.046, 2.854, 10.294], [10.441, 2.784, 5.975], [6.279, 2.517, 6.112], [1.749, 6.162, 6.461], [7.219, 9.412, 6.99], [8.988, 1.961, 8.062], [1.744, 0.524, 11.969], [7.896, 2.356, 12.149], [2.459, 2.173, 5.411], [8.832, 9.543, 7.091], [6.035, 1.957, 14.186], [4.35, 8.091, 11.337], [10.354, 6.983, 11.111], [2.674, 6.004, 12.057], [9.32, 8.074, 6.695], [2.61, 7.685, 8.78], [4.846, 8.746, 6.452], [6.202, 2.205, 7.711], [6.778, 5.261, 6.912], [9.633, 7.953, 12.175], [9.443, 6.507, 7.067], [10.158, 1.238, 10.467], [5.838, 0.701, 11.907], [1.699, 2.822, 7.903], [9.465, 6.393, 8.698], [7.808, 2.2, 5.66], [1.3, 7.996, 14.254], [6.137, 6.346, 10.754], [3.26, 8.761, 6.228], [0.234, 4.527, 10.114], [5.09, 1.649, 5.396], [9.194, 1.832, 6.437], [2.853, 1.793, 10.047], [2.802, 7.569, 11.697], [9.324, 9.931, 8.59], [8.471, 5.237, 10.947], [3.969, 6.852, 9.094], [2.619, 8.9, 7.706], [6.53, 4.688, 8.412], [9.913, 9.487, 11.735], [4.986, 1.242, 13.193], [3.077, 2.262, 8.539], [6.088, 8.315, 7.358], [6.265, 6.781, 6.868], [9.811, 5.804, 10.138], [1.606, 3.187, 12.037], [3.602, 1.123, 5.881], [3.826, 2.176, 12.531], [8.343, 5.433, 6.568], [1.749, 6.509, 8.068], [10.11, 1.247, 13.155], [8.052, 7.586, 12.125], [5.746, 3.326, 8.789], [9.05, 0.867, 9.28], [5.166, 7.443, 10.088], [5.972, 8.356, 8.991], [3.092, 10.142, 5.378], [4.138, 3.494, 8.639], [2.282, 2.902, 15.666], [0.239, 8.037, 21.598], [0.288, 9.788, 23.553], [1.346, 8.039, 17.993], [1.654, 9.787, 22.078], [4.054, 6.311, 19.74], [6.59, 8.145, 17.963], [6.903, 2.78, 22.097], [10.495, 8.093, 19.477], [5.492, 1.035, 21.608], [2.456, 3.073, 17.726], [3.702, 4.704, 17.686], [9.494, 4.531, 23.189], [8.983, 0.916, 17.881], [8.347, 9.784, 23.618], [7.658, 2.617, 17.745], [9.41, 6.214, 19.38], [8.014, 4.53, 21.81], [2.17, 8.424, 12.919], [6.903, 6.281, 22.096], [3.09, 9.785, 23.613], [8.348, 6.284, 23.618], [1.654, 2.786, 22.076], [9.393, 9.873, 19.856], [5.231, 7.991, 19.476], [3.705, 0.258, 16.802], [9.142, 8.275, 17.934], [6.906, 9.782, 22.092], [4.077, 9.844, 19.596], [1.39, 6.313, 19.967], [5.533, 2.78, 23.569], [5.487, 4.53, 21.61], [1.653, 6.287, 22.078], [2.769, 8.037, 21.794], [6.609, 2.608, 19.834], [8.017, 8.032, 21.805], [9.493, 8.033, 23.188], [7.904, 9.784, 18.456], [7.322, 10.455, 15.557], [5.488, 8.026, 21.61], [8.347, 2.78, 23.622], [9.495, 1.034, 23.187], [5.534, 6.278, 23.569], [2.657, 6.347, 18.32], [0.237, 4.535, 21.597], [5.229, 1.048, 19.575], [8.482, 2.944, 15.857], [6.628, 9.736, 20.046], [0.29, 2.786, 23.554], [5.559, 0.836, 16.021], [3.825, 7.985, 17.882], [4.236, 4.534, 23.191], [5.532, 9.782, 23.56], [0.042, 4.522, 19.532], [7.212, 4.604, 17.977], [2.771, 1.034, 21.792], [1.339, 2.808, 19.849], [4.236, 8.033, 23.191], [9.352, 2.992, 19.129], [6.633, 6.406, 19.9], [10.497, 1.124, 19.332], [2.767, 4.539, 21.794], [0.289, 6.284, 23.555], [2.628, 9.662, 18.215], [0.242, 1.04, 21.596], [4.237, 1.033, 23.189], [1.41, 1.012, 17.786], [4.218, 0.293, 14.256], [8.02, 1.033, 21.802], [7.868, 6.533, 18.077], [3.09, 2.785, 23.605], [3.09, 6.287, 23.61], [7.07, 5.341, 13.164], [2.231, 0.709, 15.231], [8.206, 1.457, 14.33], [10.216, 4.475, 13.639], [1.851, 4.687, 13.891], [2.454, 4.845, 10.092], [1.176, 4.667, 17.884], [3.947, 2.433, 19.015], [9.867, 3.397, 11.8], [5.331, 4.479, 19.282], [8.388, 4.894, 14.83], [5.876, 2.62, 16.732], [10.217, 7.773, 13.678], [1.197, 9.297, 15.205], [9.197, 8.493, 15.678], [1.759, 6.592, 14.878], [1.388, 9.825, 19.888], [8.392, 6.427, 16.172]]}, "structure_after_r2SCAN": {"cell_angstrom": [10.5, 10.5, 29.0], "elements": "O Si Si O O Si Si O O Si O O O O O O Si Si O O O O O Si O O O O O Si O O Si Si Si O O O O O Si O Si O O Si O Si O O O O O O Si Si Si O Si O Si O O O O O Si Si Si O O O O O O O Hf O O Hf Hf O Hf O Hf O O Hf O O O Hf O O Hf O Hf O O Hf O O O O Hf O O O Hf Hf O O O Hf O Hf O Hf O O O Hf O Hf O Hf O O O Hf O O Hf O O Hf O Hf O O O Hf O O O Dy Dy O Dy Na O O Dy Dy Dy O O O Na O O O", "tags": "011101101001001000001100111100000101100011010011010001100011010011011000122121121211212112122221111211222212211222212111211221121211122122112122111111111111111111", "positions_angstrom": [[3.617, 1.126, 7.512], [-0.004, 0.37, 11.884], [6.808, 1.612, 11.038], [7.566, 0.752, 9.901], [2.63, 7.328, 5.685], [7.293, 6.04, 11.73], [2.37, 1.947, 11.543], [6.095, 4.151, 5.922], [5.736, 0.821, 17.552], [1.507, 3.139, 6.308], [9.418, 0.23, 6.139], [2.047, 8.067, 10.241], [2.141, 4.634, 6.069], [0.182, 6.115, 6.131], [6.093, 2.87, 10.28], [10.441, 2.784, 5.975], [6.279, 2.517, 6.112], [1.749, 6.162, 6.461], [7.219, 9.412, 6.99], [8.988, 1.961, 8.062], [1.64, 0.523, 11.965], [7.874, 2.137, 12.111], [2.459, 2.173, 5.411], [8.832, 9.543, 7.091], [5.901, 1.744, 13.861], [4.309, 8.105, 11.342], [10.336, 6.928, 11.124], [2.628, 6.026, 12.051], [9.32, 8.074, 6.695], [2.61, 7.685, 8.78], [4.846, 8.746, 6.452], [6.202, 2.205, 7.711], [6.778, 5.261, 6.912], [9.59, 7.902, 12.161], [9.443, 6.507, 7.067], [10.079, 1.226, 10.494], [5.664, 0.59, 11.585], [1.699, 2.822, 7.903], [9.465, 6.393, 8.698], [7.808, 2.2, 5.66], [1.192, 8.058, 14.31], [6.106, 6.358, 10.684], [3.26, 8.761, 6.228], [0.205, 4.479, 10.089], [5.09, 1.649, 5.396], [9.194, 1.832, 6.437], [2.708, 1.733, 9.982], [2.753, 7.586, 11.711], [9.324, 9.931, 8.59], [8.429, 5.206, 10.849], [3.969, 6.852, 9.094], [2.619, 8.9, 7.706], [6.53, 4.688, 8.412], [9.826, 9.432, 11.661], [4.818, 1.13, 12.866], [3.077, 2.262, 8.539], [6.088, 8.315, 7.358], [6.265, 6.781, 6.868], [9.803, 5.766, 10.12], [1.453, 3.151, 12.026], [3.602, 1.123, 5.881], [3.765, 2.228, 12.287], [8.343, 5.433, 6.568], [1.749, 6.509, 8.068], [10.062, 1.09, 13.259], [8.02, 7.48, 12.149], [5.746, 3.326, 8.789], [9.022, 0.858, 9.267], [5.135, 7.472, 10.09], [5.972, 8.356, 8.991], [3.092, 10.142, 5.378], [4.138, 3.494, 8.639], [1.794, 2.977, 15.176], [-0.511, 8.163, 21.011], [-0.463, 9.914, 22.966], [0.57, 8.117, 17.406], [0.903, 9.913, 21.491], [3.291, 6.464, 19.067], [5.827, 8.272, 17.388], [6.152, 2.906, 21.51], [9.763, 8.185, 18.901], [4.741, 1.161, 21.021], [1.745, 3.134, 17.278], [2.957, 4.783, 17.086], [8.744, 4.657, 22.602], [8.338, 1.041, 17.336], [7.596, 9.91, 23.031], [6.949, 2.754, 17.442], [8.66, 6.311, 18.836], [7.263, 4.656, 21.223], [2.059, 8.408, 12.932], [6.152, 6.407, 21.509], [2.339, 9.911, 23.026], [7.598, 6.41, 23.031], [0.903, 2.912, 21.488], [8.661, 9.97, 19.275], [4.455, 8.143, 18.879], [3.138, 0.547, 16.352], [8.408, 8.349, 17.372], [6.155, 9.908, 21.505], [3.3, 9.969, 18.949], [0.663, 6.398, 19.342], [4.782, 2.906, 22.982], [4.736, 4.656, 21.023], [0.902, 6.413, 21.491], [2.018, 8.163, 21.207], [5.86, 2.753, 19.304], [7.267, 8.158, 21.218], [8.742, 8.159, 22.601], [7.199, 9.888, 17.849], [6.867, 10.322, 15.453], [4.738, 8.152, 21.023], [7.597, 2.906, 23.035], [8.744, 1.16, 22.6], [4.783, 6.405, 22.982], [1.917, 6.467, 17.607], [-0.513, 4.662, 21.01], [4.438, 1.136, 19.049], [8.035, 3.002, 15.6], [5.876, 9.838, 19.459], [-0.461, 2.912, 22.967], [5.047, 0.878, 15.648], [3.082, 8.129, 17.218], [3.485, 4.66, 22.604], [4.782, 9.909, 22.972], [-0.668, 4.66, 18.953], [6.489, 4.72, 17.49], [2.021, 1.16, 21.205], [0.645, 2.934, 19.251], [3.485, 8.159, 22.604], [8.63, 3.087, 18.715], [5.859, 6.544, 19.334], [9.802, 1.202, 18.781], [2.016, 4.665, 21.207], [-0.462, 6.41, 22.968], [1.852, 9.764, 17.504], [-0.509, 1.166, 21.009], [3.487, 1.159, 22.602], [0.706, 1.16, 17.187], [3.902, 0.228, 13.835], [7.269, 1.159, 21.215], [7.092, 6.656, 17.587], [2.34, 2.912, 23.018], [2.34, 6.413, 23.023], [6.9, 5.136, 12.942], [1.838, 0.886, 14.603], [8.008, 1.319, 14.392], [10.084, 4.621, 13.475], [1.696, 4.773, 13.889], [2.418, 4.845, 10.152], [0.399, 4.724, 17.24], [3.243, 2.617, 18.55], [9.744, 3.39, 11.783], [4.558, 4.629, 18.73], [8.184, 4.88, 14.636], [5.303, 2.714, 16.16], [10.132, 7.824, 13.688], [1.129, 9.422, 15.168], [8.252, 8.468, 15.121], [1.652, 6.694, 15.025], [0.654, 9.946, 19.242], [7.614, 6.515, 15.684]]}, "notes_on_the_results": {"known_limit": "Where our DFT code holds a lanthanide's 4f shell in the core, it uses pslibrary's PAW files with an added f projector. That projector was set by agreement with VASP, so a repeat in VASP isn't wholly independent. "}, "run_times": ["melt and quench of 2 cells with the learned potential PET-MAD, 64 runs (162 atoms): 2,286 to 7,151 s each on 4 vCPUs (AMD EPYC, Intel Xeon).", "r²SCAN relaxation in our DFT code, 127 runs (162 atoms): 120 to 1,140 s each on 16 vCPUs (AMD EPYC, Intel Xeon).", "HSE06 single point in our DFT code, 4 runs (162 atoms): 818 to 1,476 s each on 16 vCPUs (Intel Xeon)."]}